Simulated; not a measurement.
{"formula": "RhAu6Zn12", "space_group": "R-3m", "property": "optical response and colour of a metal", "method": {"name": "r²SCAN", "program": "dft", "known_error": "In our tests on 21 metals, its reflectance near 633 nm missed the measured one by 4 percentage points in the median, but by 19 to 28 in copper, TiN and AuAl₂, and in an earlier test by 38 in VN."}, "notes": ["The spectrum is that of independent particles, without local fields or spin–orbit coupling. The free electrons' damping isn't calculated, but taken as 0.1 eV. The transitions between bands are smeared by 0.1 eV, and their lifetimes, which would smooth peaks and dips, are left out.", "A reflectance is a flat surface's at normal incidence, and the colour is that of its mirror reflection in daylight. They and ε are means over polarisations. The film is free-standing and has that mean ε, and the sunlight is AM1.5G. The sphere is far smaller than the wavelength, and a value for a range is a mean over photon energy.", "r²SCAN puts the filled d bands of Au too high, so any transitions from them begin too low, in a true metal by some tenths of an eV.", "The lowest plasmon is taken as the first energy at which ε₁ rises through zero with an ε₂ under 2, or under 5 if that zero is sharp. The strongest peak of energy loss can lie far higher. Over 8 eV ε₁ often grazes zero, so the plasmon can be many eV wide, and another zero could have counted. Its energy hasn't been tested against measurement."], "structure": {"cell": {"a": 10.051, "c": 10.509}, "sites": [["Rh", "3a", 0, 0, 0], ["Au", "18h", 0.1596, 0.8404, 0.0575], ["Zn", "18h", 0.0917, 0.9083, 0.8147], ["Zn", "18h", 0.099, 0.901, 0.392]], "relaxed_in": "r²SCAN", "starting_structure": "a calculated one from the Alexandria database"}, "values": {"unscreened_plasma_energy_of_free_electrons_eV": 4.75, "least_unscreened_plasma_energy_over_polarisations_eV": 3.68, "polarisation_of_plasmon_and_onset": "along c", "lowest_plasmon_eV": 11.36, "interband_onset_eV": null, "reflectance_percent": {"450 nm": 68, "550 nm": 71, "633 nm": 69, "650 nm": 69}, "permittivity_at_633_nm": {"ε1": -12, "ε2": 30}, "interband_ε2": {"0.5 eV": 67, "0.75 eV": 73, "1 eV": 47, "1.25 eV": 40, "1.5 eV": 35, "2 eV": 29, "3 eV": 11, "5 eV": 4.9}, "plasmonic_quality_−ε1/ε2_at_633_nm": 0.39, "colour_CIELAB": {"L*": 87, "a*": -2, "b*": 2, "C*": 3}, "sunlight_absorbed_by_an_opaque_piece_percent": 30, "daylight_through_a_10_nm_film_percent": 16, "width_of_hyperbolic_range_eV": 0.0, "absorption_of_a_small_sphere_in_water_um2_per_um3": {"400 to 700 nm": 12, "700 to 1350 nm": 3.2}, "mean_interband_ε2_from_800_to_2500_nm": 52}, "ground_state": {"method": "r²SCAN", "program": "dft", "energy_above_hull_meV_per_atom": 91, "magnetic_order": "none"}, "notes_on_the_results": {"notes": ["The free electrons' plasma energy is 4.75 eV (3.7 across c and 6.4 along c). The plasmon is given for light polarised along c, where the crystal conducts best. With the transitions between bands, the lowest plasmon lies at 11.36 eV, where that polarisation's ε₁ rises through zero and ε₂, with the free electrons' part, is 1.5.", "For light polarised along c, the ε₂ of the transitions between bands is already over 1 at 0.3 eV, the lowest energy that is looked at, so no onset is given. A clear window, in which it stays under 1 just above the plasmon, is looked for only where the plasmon lies under 5 eV.", "At 633 nm, depending on the polarisation, it reflects 65% across c and 75% along c, a contrast of 10 points.", "The absorption of a small sphere of it in water has no strong, clear peak between 0.5 and 5 eV, but rises to 106 μm² per μm³ by 5 eV. The sphere's plasmon needs ε₁ near −3.5 and a small ε₂.", "From 1.07 eV to 1.33 eV, ε₁ is negative for one polarisation and positive for another, and that is the widest of several such stretches. But to count as hyperbolic it has to be larger in size than ε₂ in both, and no such range is 0.05 eV wide. Within that stretch it comes nearest at 1.20 eV, where ε is 1.9 + 44i across c and −37 + 38i along c."]}, "run_times": {"this_property": ["r²SCAN single point with independent-particle optics (19 atoms, 196 k-points, 98-point k-mesh for the optics, 237 bands, k·p interpolation between the k-points): 4.7 min on 4 vCPUs (Intel Xeon)."]}}